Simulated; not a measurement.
{"formula": "Sr8InSn2", "space_group": "C2/m", "property": "relaxed structure and formation energy", "method": {"name": "r²SCAN", "program": "dft", "known_error": "On alloys and other crystals with few anions or none in our tests, it missed measured formation enthalpies by 0.05 eV per atom and volumes by 1.5% on average. Its competing phases and elements may have used any of our builds. Put on one zero, their energies agreed within 0.13 meV per atom in nine of ten, but about one magnetic run in fifty ended in another state."}, "notes": ["A learned potential took the relaxation's first steps, and DFT finished it. No distortion of lower symmetry was looked for, except any that an order of spins or orbitals brings, so the crystal may be unstable against one.", "The values with spin–orbit coupling rest on a further run, with no atom moved and the spins started along c. All the others leave it out.", "The hull is built from a list of measured and predicted phases of these elements, in the same method. Most of those were relaxed by a learned potential and then loosely by DFT, which in a few left the potential's cell as it was.", "The states at the Fermi level are averaged over about 0.1 eV.", "A label such as Sr1 counts that element's sites, in the structure's order.", "The formation energy is relative to fcc Sr (ferromagnetic in r²SCAN, unlike the real metal; the moments lower that metal by about 8 meV per Sr atom), tetragonal In and grey Sn.", "Our list of phases has no other structure of this formula, so none was compared.", "r²SCAN puts grey tin, the reference for Sn, about 0.1 eV per atom too far below white tin, the metal (against the real difference in Mehl et al., arXiv:2010.07168). So a metal's formation energy can be about 0.1 eV too high for each Sn atom, as our fit to measured intermetallics also finds, with a wide scatter. That changes its energy above the hull only where elemental Sn is a competing phase."], "caution": "Some of these results are doubtful; see the notes after them.", "values": {"formation_energy_eV_per_atom": -0.476, "energy_above_hull_meV_per_atom": 60, "cohesive_energy_eV_per_atom": 2.59, "band_gap_eV": 0.0, "states_at_fermi_level_per_eV_per_atom": 0.37, "unenhanced_sommerfeld_coefficient_mJ_per_K2_per_mol_of_atoms": 0.87, "density_g_per_cm3": 3.84, "volume_Å3_per_atom": 41.44, "magnetic_order": "ferromagnetic", "kind_of_order_is_decided_in_this_method": false, "net_moment_μB_per_formula_unit": 0.66, "formation_energy_with_spin_orbit_eV_per_atom": -0.477, "band_gap_with_spin_orbit_eV": 0.0, "states_at_fermi_level_with_spin_orbit_per_eV_per_atom": 0.36, "dimensions_of_bonding": 3, "is_polar": false, "nearest_neighbours_Å": {"Sr–Sn": 3.35, "Sr–In": 3.43}, "neighbours": {"Sr1": "1 In at 3.58 Å, 2 Sn at 3.87 Å and 10 Sr at 3.99 to 4.41 Å", "Sr2": "3 Sn (1 at 3.45 and 2 at 3.53 Å), 1 In at 3.52 Å and 7 Sr at 3.85 to 4.41 Å", "Sr3": "3 Sn (1 at 3.35 and 2 at 3.55 Å) and 8 Sr at 3.85 to 4.15 Å", "Sr4": "2 In at 3.43 Å, 1 Sn at 3.48 Å and 7 Sr at 3.90 to 4.31 Å", "In": "8 Sr (4 at 3.43, 2 at 3.52 and 2 at 3.58 Å) [cube]", "Sn": "9 Sr at 3.35 to 3.87 Å [1 more Sr at 4.57 Å]"}, "lowest_mixture_of_other_formulas": [{"formula": "Sr2Sn", "space_group": "Pnma", "share_of_atoms": 0.545, "formation_energy_eV_per_atom": -0.753, "structure_is_from": "the Materials Project"}, {"formula": "Sr28In11", "space_group": "Imm2", "share_of_atoms": 0.322, "formation_energy_eV_per_atom": -0.388, "structure_is_from": "the Materials Project"}, {"formula": "Sr", "share_of_atoms": 0.132}], "energy_above_that_mixture_meV_per_atom": 60}, "structure": {"cell": {"a": 21.107, "b": 5.64, "c": 7.897, "beta": 104.12}, "sites": [["Sr", "4i", 0.0926, 0, 0.4447], ["Sr", "4i", 0.1626, 0, 0.9616], ["Sr", "4i", 0.2905, 0, 0.6882], ["Sr", "4i", 0.4646, 0, 0.2075], ["In", "2a", 0, 0, 0], ["Sn", "4i", 0.3078, 0, 0.2771]], "relaxed_in": "r²SCAN", "before_relaxation": {"source": "a calculated one from the Alexandria database", "space_group": "C2/m", "cell": {"a": 20.415, "b": 5.73, "c": 8.069, "beta": 107.6}, "sites": [["Sr", "4i", 0.0969, 0, 0.4457], ["Sr", "4i", 0.1636, 0, 0.9521], ["Sr", "4i", 0.2983, 0, 0.7011], ["Sr", "4i", 0.4701, 0, 0.2149], ["In", "2a", 0, 0, 0], ["Sn", "4i", 0.3108, 0, 0.294]]}}, "notes_on_the_results": {"notes": ["The magnetic order is undecided, since the lowest states are too close to rank with confidence. DFT often gives a metal weak moments that the real one lacks, so this one's may not be real."]}, "run_times": {"relaxation_and_ground_state": ["The learned potential PET-MAD, first guess at the structure, which DFT may not use (11 atoms): 12 s on 4 vCPUs (AMD EPYC).", "r²SCAN single point, 2 runs (11 atoms): 9 s (80 k-points, light settings) and 23 s (24 k-points, spin-polarised) on 4 vCPUs (AMD EPYC).", "r²SCAN single point, 16 runs (spin-polarised, light settings): from 8 s (11 atoms, 100 k-points) to 40 s (22 atoms, 50 k-points) on 16 vCPUs, summing to 6.1 min.", "r²SCAN relaxation, 5 runs (spin-polarised): from 16 s (11 atoms, 200 k-points, 2 steps) to 2.7 min (22 atoms, 100 k-points, 5 steps) on 16 vCPUs, summing to 5.9 min.", "r²SCAN single point with band energies (11 atoms, 200 k-points, bands at 169 k-points, spin-polarised): 42 s on 16 vCPUs (AMD EPYC).", "r²SCAN single point with density of states (11 atoms, 48 k-points, 384-point k-mesh for the density of states, spin-polarised): 26 s on 16 vCPUs (AMD EPYC).", "r²SCAN+SOC single point with density of states (11 atoms, 48 k-points, 384-point k-mesh for the density of states): 94 s on 16 vCPUs (AMD EPYC).", "Together these used 4.0 vCPU-hours."]}}